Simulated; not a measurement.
{"formula": "CaPt2In7", "space_group": "I4/mmm", "property": "plasma frequency and Fermi velocity", "method": {"name": "r²SCAN", "program": "The DFT code and BoltzTraP2 26.3.1", "known_error": "In our tests on 28 metals, its plasma frequencies missed the measured ones by 13% in the median and were mostly too high, most of all in the magnets Fe and FeSn, at 1.7 and 2.6 times the measured."}, "notes": ["BoltzTraP2 interpolated the bands from 1470 irreducible k-points. The sums over the Fermi surface are at 300 K, without spin–orbit coupling. The plasma frequency is Drude's, unscreened. All electrons are taken to have one mean free path λ, which isn't calculated. Correlations that make electrons heavier are left out."], "values": {"plasma_frequency_eV": 5.47, "rms_fermi_velocity_1e5_m_per_s": 9.26, "resistivity_times_mean_free_path_1e-16_ohm_m2": 15.8, "lowest_plasma_frequency_eV": 4.79, "highest_plasma_frequency_eV": 5.79, "resistivity_times_mean_free_path_along_best_axis_1e-16_ohm_m2": 14.2, "resistivity_times_mean_free_path_along_worst_axis_1e-16_ohm_m2": 20.3}, "structure": {"cell": {"a": 4.623, "c": 21.673}, "sites": [["Ca", "2a", 0, 0, 0], ["Pt", "4e", 0, 0, 0.175], ["In", "2b", 0, 0, 0.5], ["In", "4d", 0, 0.5, 0.25], ["In", "8g", 0, 0.5, 0.1062]], "relaxed_in": "r²SCAN", "starting_structure": "a calculated one, made by putting other elements into a structure from the Materials Project or the Crystallography Open Database and relaxing it with the learned potential PET-OMat"}, "ground_state": {"method": "r²SCAN", "program": "dft", "energy_above_hull_meV_per_atom": 5, "magnetic_order": "none"}, "notes_on_the_results": {"notes": ["The plasma frequency is 5.79 eV in the ab plane and 4.79 along c, with a root mean square of 5.47. On their own k-mesh, these sums have 0.31 states per eV and atom at the Fermi level.", "The resistivity times λ is 14.2 × 10⁻¹⁶ Ω m² in the ab plane and 20.3 along c, with a harmonic mean of 15.8."]}, "run_times": {"this_property": ["r²SCAN single point with band energies (10 atoms, 243 k-points, bands at 46 k-points): 19 s on 4 vCPUs (AMD EPYC).", "r²SCAN single point with band energies, 8 runs (10 atoms, 243 k-points): from 12 s (bands at 108 k-points) to 36 s (bands at 1,470 k-points) on 16 vCPUs (AMD EPYC), summing to 2.5 min.", "BoltzTraP2, band interpolation and Boltzmann transport, 5 runs (10 atoms): from 10 s (6 bands, 108 irreducible k-points) to 23 s (6 bands, 1,470 irreducible k-points) on 4 vCPUs (AMD EPYC), summing to 70 s.", "Together these used 46 vCPU-minutes."]}}